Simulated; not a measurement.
{"series": "Capture at the levels of Mg_Ga–Mg_Ga in β-Ga₂O₃", "what_changes": "the charge", "about": "These values are gathered from the members' own records, and the series may have further members that aren't given here. A pair of members is compared in the methods that have both. The methods disagree on it if two put it in opposite orders, each by more than any stated margin, and it's otherwise too close to tell if one is within that margin. Signs are counted likewise. A percentage is null where the mean size is within the margin. Agreement between methods doesn't show that they're right.", "quantities": [{"quantity": "the level above the valence band, in eV", "methods_and_checks": ["DFT, in supercells of 120 to 224 sites, with the screened hybrid HSE06, r²SCAN with 1/ε∞ of exact exchange (DD-r²SCAN), the middle-range hybrid HISS and plain r²SCAN. Each has its own band edges and its own curves, along the line between the two charges' minima. A small v is a vacancy. HSE06's levels passed their lab check, missing 55 measured ones, mostly in Si, Ge and GaN, by 0.13 eV on average (10% of the gap), while HISS's and r²SCAN's failed it. HSE06's differences within a host missed by 0.14 eV, nearly their own mean size, its only three in oxides were about 0.4 eV too shallow, and no gate oxide or silicon nitride was checked."], "members": [{"member": "(+1/0)", "note": "It lies on site 1 of Ga's 2 kinds (4 O at a mean 1.84 Å in the crystal) and site 2 of Ga's 2 kinds (6 O at a mean 2.00 Å in the crystal). Its own record has further notes. It's outside the gap in r²SCAN.", "HSE06": 0.45, "DD-r²SCAN": 1.24, "HISS": 1.07, "r²SCAN": -0.09}, {"member": "(-1/-2)", "note": "It lies on site 2 of Ga's 2 kinds (6 O at a mean 2.00 Å in the crystal) and site 2 of Ga's 2 kinds (6 O at a mean 2.00 Å in the crystal). Its own record has further notes.", "HSE06": 1.14, "DD-r²SCAN": 1.94, "HISS": 1.77, "r²SCAN": 0.61}], "agreement": {"margin": 0.03, "all methods": {"on_each_pair's_order": {"disagree": 0}}, "DD-r²SCAN against HSE06": {"on_each_member's_sign": {"disagree": 0}, "on_each_pair's_order": {"disagree": 0}, "mean_difference": 0.795, "mean_absolute_difference_as_percent_of_the_mean_size": 100.0, "mean_absolute_difference_in_changes_between_members_as_percent_of_their_mean_size": 1.4}, "HISS against HSE06": {"on_each_member's_sign": {"disagree": 0}, "on_each_pair's_order": {"disagree": 0}, "mean_difference": 0.625, "mean_absolute_difference_as_percent_of_the_mean_size": 78.6, "mean_absolute_difference_in_changes_between_members_as_percent_of_their_mean_size": 1.4}, "r²SCAN against HSE06": {"on_each_pair's_order": {"disagree": 0}, "mean_difference": -0.535, "mean_absolute_difference_as_percent_of_the_mean_size": 67.3, "mean_absolute_difference_in_changes_between_members_as_percent_of_their_mean_size": 1.4}}}, {"quantity": "the mean of the two charges' relaxation energies, in eV", "methods_and_checks": ["DFT, in supercells of 120 to 224 sites, with the screened hybrid HSE06, r²SCAN with 1/ε∞ of exact exchange (DD-r²SCAN), the middle-range hybrid HISS and plain r²SCAN. Each has its own band edges and its own curves, along the line between the two charges' minima. A small v is a vacancy. These missed their lab check: 20 in HSE06, mostly in GaN, were too large by 0.17 eV on average (53% of their mean), as an offset and not a factor, though changes within a host were good to 28%."], "members": [{"member": "(+1/0)", "note": "It lies on site 1 of Ga's 2 kinds (4 O at a mean 1.84 Å in the crystal) and site 2 of Ga's 2 kinds (6 O at a mean 2.00 Å in the crystal). Its own record has further notes. HSE06's and DD-r²SCAN's rest on an extended curve.", "HSE06": 1.14, "DD-r²SCAN": 1.35, "HISS": 1.43, "r²SCAN": 0.33}, {"member": "(-1/-2)", "note": "It lies on site 2 of Ga's 2 kinds (6 O at a mean 2.00 Å in the crystal) and site 2 of Ga's 2 kinds (6 O at a mean 2.00 Å in the crystal). Its own record has further notes.", "HSE06": 1.03, "DD-r²SCAN": 1.31, "HISS": 1.44, "r²SCAN": 0.4}], "agreement": {"margin": 0.03, "all methods": {"on_each_member's_sign": {"disagree": 0}, "on_each_pair's_order": {"agree": 0}}, "DD-r²SCAN against HSE06": {"on_each_member's_sign": {"disagree": 0}, "on_each_pair's_order": {"disagree": 0}, "mean_difference": 0.245, "mean_absolute_difference_as_percent_of_the_mean_size": 22.6, "mean_absolute_difference_in_changes_between_members_as_percent_of_their_mean_size": 63.6}, "HISS against HSE06": {"on_each_member's_sign": {"disagree": 0}, "on_each_pair's_order": {"agree": 0, "disagree": 0}, "mean_difference": 0.35, "mean_absolute_difference_as_percent_of_the_mean_size": 32.3, "mean_absolute_difference_in_changes_between_members_as_percent_of_their_mean_size": 109.1}, "r²SCAN against HSE06": {"on_each_member's_sign": {"disagree": 0}, "on_each_pair's_order": {"agree": 0}, "mean_absolute_difference_as_percent_of_the_mean_size": 66.4, "mean_absolute_difference_in_changes_between_members_as_percent_of_their_mean_size": 163.6}}}, {"quantity": "the classical barrier to capturing an electron, in eV, where the level is in the gap and the curves give one under 2.5", "methods_and_checks": ["DFT, in supercells of 120 to 224 sites, with the screened hybrid HSE06, r²SCAN with 1/ε∞ of exact exchange (DD-r²SCAN), the middle-range hybrid HISS and plain r²SCAN. Each has its own band edges and its own curves, along the line between the two charges' minima. A small v is a vacancy. These missed their lab check: half of 16 in HSE06 were 0.12 to 2.3 eV where the measured activation energy is under 0.09, so a high one doesn't show that the real capture is slow."], "members": [{"member": "(+1/0)", "note": "It lies on site 1 of Ga's 2 kinds (4 O at a mean 1.84 Å in the crystal) and site 2 of Ga's 2 kinds (6 O at a mean 2.00 Å in the crystal). Its own record has further notes. HSE06's, DD-r²SCAN's and HISS's rest on an extended curve."}, {"member": "(-1/-2)", "note": "It lies on site 2 of Ga's 2 kinds (6 O at a mean 2.00 Å in the crystal) and site 2 of Ga's 2 kinds (6 O at a mean 2.00 Å in the crystal). Its own record has further notes."}]}, {"quantity": "the classical barrier to capturing a hole, in eV, where the level is in the gap and the curves give one under 2.5", "methods_and_checks": ["DFT, in supercells of 120 to 224 sites, with the screened hybrid HSE06, r²SCAN with 1/ε∞ of exact exchange (DD-r²SCAN), the middle-range hybrid HISS and plain r²SCAN. Each has its own band edges and its own curves, along the line between the two charges' minima. A small v is a vacancy. These missed their lab check: half of 16 in HSE06 were 0.12 to 2.3 eV where the measured activation energy is under 0.09, so a high one doesn't show that the real capture is slow."], "members": [{"member": "(+1/0)", "note": "It lies on site 1 of Ga's 2 kinds (4 O at a mean 1.84 Å in the crystal) and site 2 of Ga's 2 kinds (6 O at a mean 2.00 Å in the crystal). Its own record has further notes. HSE06's and DD-r²SCAN's rest on an extended curve.", "DD-r²SCAN": 0.0, "HISS": 0.02}, {"member": "(-1/-2)", "note": "It lies on site 2 of Ga's 2 kinds (6 O at a mean 2.00 Å in the crystal) and site 2 of Ga's 2 kinds (6 O at a mean 2.00 Å in the crystal). Its own record has further notes. DD-r²SCAN's, HISS's and r²SCAN's rest on an extended curve. In HSE06 the carrier moves to other atoms on the way to the valence band, and the curves follow it.", "HISS": 0.03, "r²SCAN": 0.04}]}]}